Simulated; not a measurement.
{"formula": "Sr2Tc2Si2C", "space_group": "C2/m", "property": "orbital make-up of the electronic states", "method": {"name": "r²SCAN, with Löwdin's projections of the states", "program": "our DFT code", "known_error": "In our tests on 61 crystals, our DFT code and VASP agreed within 0.05 eV on a centre and 1 point on a share nine times in ten, but another choice of orbitals often changes a share by 10 to 60% of itself, and typically moves a centre by 0.1 eV, or by 0.3 for an early metal's d and 0.7 for a metal's p."}, "notes": ["Our DFT code projects the states on free atoms' orbitals, made orthogonal by Löwdin's method, and our own script averages over energy, so counts and shares are approximate.", "A shell's centre is the mean energy of the middle 80% of its filled states, over all its element's atoms, and its marks are the means around their 10% and 90% points. Its count includes its share of the bonds, so a formally empty shell has one too.", "Energies are from the Fermi level, and states are counted down to −12 eV, or −17 for Si 3p and C 2p. A shell may have gaps between its marks, so its centre is a mean and needn't be a level. Weight in a distant band can pull a mark far out, and the centre too.", "Densities of states are of both spins, and are converged to about 5%, except beside narrow peaks and in dips. Those at the Fermi level are averaged over about 0.1 eV, so beside a steep edge they take in its tail.", "The rest of the states lies in shells that aren't named, such as most elements' outer s, or in no orbital, as between the atoms. Most metals' empty p shells aren't projected on, so their neighbours' counts and shares take in part of that weight.", "The empty d shell of Sr is projected on for the shares, and not for the counts.", "The d shell of Sr is wide enough to take in part of the neighbours' states, so its weight at the Fermi level can be too high."], "values": {"filled_shells": {"Tc 4d": {"electrons_per_atom": 6.3, "centre_eV": -2.54, "lower_mark_eV": -5.2, "upper_mark_eV": -0.6}, "Si 3p": {"electrons_per_atom": 3.2, "centre_eV": -2.58, "lower_mark_eV": -4.2, "upper_mark_eV": -1.1}, "C 2p": {"electrons_per_atom": 3.2, "centre_eV": -3.45, "lower_mark_eV": -4.5, "upper_mark_eV": -1.6}}, "states_at_the_fermi_level_per_eV_per_atom": 0.57, "mean_states_per_eV_per_atom_in_ranges_from_the_fermi_level": {"−1.5 to 0 eV": 0.53, "−0.3 to 0 eV": 0.47, "0 to 0.3 eV": 0.59, "0 to 1.5 eV": 0.43}, "shares_at_the_fermi_level_percent": {"Tc 4d": 55, "Sr 4d": 20, "Si 3p": 13, "C 2p": 3, "the rest": 9}, "states_at_the_fermi_level_per_eV_per_atom_of_its_element": {"Sr 4d": 0.39, "Tc 4d": 1.11, "Si 3p": 0.25, "C 2p": 0.13}}, "structure": {"cell": {"a": 11.406, "b": 4.201, "c": 7.514, "beta": 127.53}, "sites": [["Sr", "4i", 0.4366, 0, 0.6914], ["Tc", "4i", 0.1944, 0, 0.0813], ["Si", "4i", 0.1864, 0, 0.7543], ["C", "2a", 0, 0, 0]], "relaxed_in": "r²SCAN", "starting_structure": "a calculated one from the Alexandria database"}, "ground_state": {"method": "r²SCAN", "program": "our DFT code", "energy_above_hull_meV_per_atom": 0, "magnetic_order": "none"}, "notes_on_the_results": {"notes": ["Within 1.5 eV of the Fermi level the density of states, per eV and atom and averaged over about 0.1 eV, is highest (0.92) at the lower end of that range. Within 1.5 eV of the Fermi level it is lowest (0.28) at the upper end of that range."]}, "run_times": {"this_property": ["Our DFT code, r²SCAN single point with density of states, 2 runs (7 atoms, 10×10×10 k-mesh, 18×18×18 k-mesh for the density of states): 85 to 95 s each on 16 vCPUs (Intel Xeon).", "Of these, the runs added for the analysis of the shells (methods run: r²SCAN) used 25 vCPU-minutes.", "Of these, the runs added for the analysis of the Fermi level (methods run: r²SCAN) used 23 vCPU-minutes.", "A calculation may also rest on runs that weren't added for it."]}}